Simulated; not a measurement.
{"formula": "BaZn3(BO3)2F2", "space_group": "P-3", "property": "electric field gradients and quadrupole couplings", "method": {"name": "r²SCAN", "program": "dft", "known_error": "In our tests on 74 crystals, 83 quadrupole couplings of various elements lay typically 10% from the measured ones, and within 25% four times in five, though small ones can be far off."}, "notes": ["The gradients are for atoms at rest. Vzz is the tensor's principal value of largest size. A coupling is the size of eQVzz/h, for the isotope's tabulated quadrupole moment Q (Stone, IAEA, INDC(NDS)-0833, 2021). A site's number counts its element's sites in the structure's order.", "The remaining notes are on the crystal's structure and ground state.", "The gap in r²SCAN is typically 20 to 30% too narrow, by our tests."], "caution": "Some of these results are doubtful; see the notes after them.", "values": {"sites": {"Ba": {"Vzz_1e21_V_per_m2": 5.04, "asymmetry": 0.0, "isotope": "137Ba", "quadrupole_coupling_size_MHz": 28.8, "highest_NQR_line_MHz": 14.4}, "Zn1": {"Vzz_1e21_V_per_m2": -1.79, "asymmetry": 0.0, "isotope": "67Zn", "quadrupole_coupling_size_MHz": 5.29, "highest_NQR_line_MHz": 1.59}, "Zn2": {"Vzz_1e21_V_per_m2": 6.55, "asymmetry": 0.0, "isotope": "67Zn", "quadrupole_coupling_size_MHz": 19.3, "highest_NQR_line_MHz": 5.79}, "B": {"Vzz_1e21_V_per_m2": 2.66, "asymmetry": 0.0, "Vzz_axis": "along c", "isotope": "11B", "quadrupole_coupling_size_MHz": 2.61, "highest_NQR_line_MHz": 1.31}, "O": {"Vzz_1e21_V_per_m2": 5.29, "asymmetry": 0.81, "isotope": "17O", "quadrupole_coupling_size_MHz": 3.27, "highest_NQR_line_MHz": 0.894}, "F": {"Vzz_1e21_V_per_m2": 5.1, "asymmetry": 0.0}}}, "structure": {"cell": {"a": 4.89, "c": 7.695}, "sites": [["Ba", "1a", 0, 0, 0], ["Zn", "1b", 0, 0, 0.5], ["Zn", "2d", "1/3", "2/3", 0.289], ["B", "2d", "1/3", "2/3", 0.6718], ["O", "6g", 0.0721, 0.3683, 0.67], ["F", "2d", "1/3", "2/3", 0.0318]], "relaxed_in": "r²SCAN", "starting_structure": "a calculated one from the Open Quantum Materials Database"}, "ground_state": {"method": "r²SCAN", "program": "dft", "energy_above_hull_meV_per_atom": 12, "magnetic_order": "none"}, "notes_on_the_results": {"notes": ["By Löwdin's projections, B's p orbital along the axis of Vzz holds 0.56 electrons, and the two across it 0.64 each on average. These counts move charge from anions to cations, so they compare only between sites with like neighbours, and to about 0.03 electron. In our tests an imbalance of under 0.2 electron followed the gradient poorly.", "Where the asymmetry is near 1, Vzz's sign and axis say little."]}, "run_times": {"this_property": ["r²SCAN single point with electric field gradients (14 atoms, 288 k-points): 10 s on 4 vCPUs (AMD EPYC).", "r²SCAN single point (14 atoms, 288 k-points): 13 s on 4 vCPUs (AMD EPYC).", "Together these used 92 vCPU-seconds."]}}